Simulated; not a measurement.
{"material": "amorphous HfO₂ on monolayer MoTe₂", "family": "amorphous insulators on monolayer channels", "design": {"channel": "MoTe2", "host": "Hf", "guest": null, "share": 0.3, "nitrogen": 0}, "what": "one periodic stack of amorphous HfO₂ and monolayer MoTe₂, with two interfaces", "formula": "Hf45Mo12H8O94Te24", "method": "A stack is periodic, with one perfect trigonal prismatic sheet of 12 formula units between the two faces of a film of the insulator. The film was melted and quenched alone by the learned potential PET-MAD, with every mass set to 25 u, and four hydrogens on each face, which extra anions balance (two H₂O in an oxide). Restraints kept it within 21 Å, the anions apart, and each hydrogen on an anion near its face. That potential, with D3's dispersion, laid the sheet on the film and set the stack's height. Then r²SCAN+rVV10 relaxed its atoms for up to about eight steps at Γ, and r²SCAN at one other k-point lined up the sheet and the film's middle by the potentials at their atoms. The insulator's edges are medians over 6 cells of the glass alone, which PET-MAD quenched and r²SCAN relaxed. They are from PBE0 with 1/ε∞ of exact exchange, in one snapshot of PET-MAD's zero-point and 300 K vibrations. The sheet is cut from the 2H crystal, as r²SCAN+rVV10 relaxes that. Its edges are the free sheet's in HSE06, each moved as spin–orbit coupling moves r²SCAN's. The code is our DFT code, but for the crystal, the spin–orbit shifts and the glass's ε∞, which are VASP's.", "check_against_measurements": {"summary": "This method failed its check, against 20 barriers for holes by photoemission on MoS₂ and WS₂ of one or more layers. A change of insulator was 1.31 eV off (root mean square), where 0.5 was allowed and predicting no change gives 1.28. The values were 1.0 eV off, and the worst, one each of TiO₂ and ZnO, 2.5 eV. Three changes of channel on silica were 0.95 eV off, against 0.57. Six conduction edges by internal photoemission were from 0.4 eV too low to 1.4 eV too high. These figures are from before hydrogen was tethered to the anions in the melt. The channel's gap, which the barrier for electrons subtracts, is unchecked, as are the density, the permittivity and the bonds.", "properties": {}}, "caveats": ["The barriers rest on the dipoles of the film's faces, which the potential and the assumed amount of hydrogen set, and the standard errors leave that out. The potential feels no long-range field, and nothing keeps a film unpolarised. So a stack's barriers are for the film's middle, between faces whose own can differ by 2 eV. An insulator that is grown on a sheet may meet it quite differently, and its screening of the sheet's gap isn't included.", "A stack has a gap if r²SCAN gives it over 0.3 eV at its one k-point. The others are averaged in, and the mean is unsound if they are the majority.", "By our own rule, a cell is partly crystallised if its cations' strongest Bragg peak is over half a perfect crystal's. Glassy ones have 0.15 to 0.4 of it, and some lie between.", "The hybrid's gaps of these glasses can miss those of real films by about 2 eV either way. Silica's is 9.9 eV against a measured 8.9 (Afanas'ev and Stesmans, 2000).", "The quick quench leaves defects in some films, such as molecules of water, or silicon with under four anions."], "this_stack": {"electron_barrier_ev": 1.871, "hole_barrier_ev": 2.986, "r2scan_gap_at_one_k_point_ev": 1.517}, "mean_of_all_stacks": {"electron_barrier_ev": 1.716, "hole_barrier_ev": 3.143, "percent_with_a_gap": 100.0}, "partly_crystallised": false, "strongest_bragg_peak_of_the_cations": 0.316, "closest_pair_across_without_hydrogen": {"atoms": "Te–O", "angstrom": 2.99}, "hydrogens_on_no_anion": 0, "quench_ps": 13.8, "structure_from_learned_potential": {"lattice_angstrom": [[12.271, 0.0, 0.0], [-6.135, 10.627, 0.0], [0.0, 0.0, 23.589]], "sites_fractional": [["Mo", 0.1597, 0.6828, 0.0843], ["Te", 0.8254, 0.3484, 0.0087], ["Te", 0.8277, 0.3514, 0.1612], ["Mo", 0.3271, 0.0166, 0.0851], ["Te", 0.9925, 0.6824, 0.0081], ["Te", 0.9924, 0.6834, 0.1596], ["Mo", 0.1576, 0.1833, 0.0846], ["Te", 0.8249, 0.8494, 0.009], ["Te", 0.8276, 0.8492, 0.1616], ["Mo", 0.327, 0.5159, 0.0844], ["Te", 0.9897, 0.1813, 0.0088], ["Te", 0.9927, 0.1836, 0.1618], ["Mo", 0.4912, 0.8479, 0.0863], ["Te", 0.159, 0.5151, 0.0085], ["Te", 0.1612, 0.5155, 0.1594], ["Mo", 0.4915, 0.3489, 0.0856], ["Te", 0.1604, 0.0165, 0.0086], ["Te", 0.1599, 0.0183, 0.1591], ["Mo", 0.6589, 0.6831, 0.0857], ["Te", 0.3239, 0.3478, 0.0092], ["Te", 0.3244, 0.349, 0.1614], ["Mo", 0.826, 0.0159, 0.0864], ["Te", 0.493, 0.6829, 0.0091], ["Te", 0.4915, 0.6812, 0.1619], ["Mo", 0.6597, 0.1835, 0.0862], ["Te", 0.3269, 0.8496, 0.0087], ["Te", 0.3238, 0.8485, 0.1618], ["Mo", 0.8254, 0.5158, 0.0843], ["Te", 0.4943, 0.1839, 0.0096], ["Te", 0.4924, 0.1828, 0.1625], ["Mo", 0.9931, 0.8502, 0.0841], ["Te", 0.6573, 0.5164, 0.0093], ["Te", 0.6593, 0.5159, 0.1609], ["Mo", 0.9923, 0.3487, 0.0848], ["Te", 0.6587, 0.0153, 0.0112], ["Te", 0.6586, 0.0157, 0.1621], ["Hf", 0.1033, 0.0043, 0.3605], ["Hf", 0.2641, 0.252, 0.8539], ["Hf", 0.7396, 0.9015, 0.5681], ["O", 0.9605, 0.695, 0.47], ["O", 0.4953, 0.9034, 0.4297], ["O", 0.8733, 0.2725, 0.5906], ["O", 0.4485, 0.2222, 0.5659], ["O", 0.2691, 0.4156, 0.8365], ["O", 0.6113, 0.7827, 0.6369], ["Hf", 0.8148, 0.2357, 0.5022], ["Hf", 0.8484, 0.3816, 0.3809], ["O", 0.7342, 0.4726, 0.3868], ["O", 0.2391, 0.9321, 0.625], ["O", 0.3071, 0.7396, 0.3106], ["Hf", 0.1889, 0.8332, 0.5451], ["Hf", 0.698, 0.1134, 0.6326], ["O", 0.2377, 0.2363, 0.5019], ["O", 0.548, 0.8287, 0.5474], ["O", 0.1968, 0.8908, 0.3595], ["O", 0.6674, 0.2417, 0.3525], ["O", 0.2132, 0.389, 0.5688], ["O", 0.8863, 0.9073, 0.5196], ["O", 0.2959, 0.1572, 0.3349], ["O", 0.8694, 0.8417, 0.6497], ["Hf", 0.59, 0.4655, 0.8521], ["Hf", 0.6586, 0.3042, 0.7182], ["O", 0.1819, 0.0525, 0.4368], ["O", 0.3178, 0.3862, 0.7151], ["Hf", 0.4588, 0.8229, 0.6362], ["O", 0.0874, 0.2101, 0.7841], ["Hf", 0.6202, 0.3904, 0.5807], ["O", 0.5526, 0.8573, 0.8819], ["O", 0.2118, 0.6237, 0.3986], ["O", 0.6448, 0.8603, 0.7805], ["Hf", 0.6325, 0.0728, 0.3874], ["O", 0.8087, 0.022, 0.6349], ["O", 0.6118, 0.9633, 0.6871], ["O", 0.706, 0.4187, 0.8855], ["Hf", 0.659, 0.0349, 0.8351], ["Hf", 0.8234, 0.6573, 0.6671], ["O", 0.5734, 0.447, 0.5108], ["O", 0.2609, 0.9444, 0.7752], ["O", 0.9932, 0.3701, 0.3428], ["Hf", 0.0777, 0.5977, 0.455], ["O", 0.351, 0.125, 0.8736], ["O", 0.7568, 0.3621, 0.5462], ["O", 0.105, 0.9131, 0.2737], ["Hf", 0.0531, 0.0759, 0.4949], ["Hf", 0.9849, 0.1998, 0.3721], ["O", 0.9859, 0.9062, 0.8228], ["O", 0.5554, 0.4038, 0.7713], ["O", 0.9624, 0.4724, 0.8446], ["O", 0.6876, 0.7141, 0.5512], ["O", 0.504, 0.0051, 0.6045], ["Hf", 0.5781, 0.4632, 0.4278], ["O", 0.7629, 0.0469, 0.3397], ["O", 0.9741, 0.2034, 0.5093], ["O", 0.0855, 0.9877, 0.7101], ["Hf", 0.8745, 0.6651, 0.3953], ["Hf", 0.7373, 0.8853, 0.7014], ["Hf", 0.0794, 0.9672, 0.6204], ["O", 0.2113, 0.7842, 0.4643], ["O", 0.8037, 0.4221, 0.7721], ["O", 0.6694, 0.4558, 0.6743], ["Hf", 0.5272, 0.7139, 0.823], ["O", 0.8006, 0.9997, 0.8748], ["O", 0.4336, 0.363, 0.889], ["O", 0.0075, 0.7926, 0.5814], ["O", 0.3657, 0.9945, 0.5141], ["O", 0.0452, 0.098, 0.5862], ["O", 0.4597, 0.0292, 0.3538], ["O", 0.4703, 0.2437, 0.4339], ["O", 0.5106, 0.4814, 0.6202], ["Hf", 0.0426, 0.2654, 0.5929], ["O", 0.3747, 0.627, 0.6264], ["O", 0.0747, 0.4393, 0.7483], ["Hf", 0.3329, 0.1395, 0.4934], ["O", 0.921, 0.5316, 0.6702], ["O", 0.4619, 0.5963, 0.7553], ["O", 0.3342, 0.6659, 0.8123], ["O", 0.8279, 0.2034, 0.4153], ["O", 0.3112, 0.7733, 0.5738], ["Hf", 0.9649, 0.0529, 0.8306], ["Hf", 0.5077, 0.6195, 0.5762], ["O", 0.7881, 0.2316, 0.7023], ["O", 0.0599, 0.2346, 0.6774], ["Hf", 0.848, 0.7213, 0.5248], ["O", 0.6225, 0.2379, 0.6356], ["O", 0.8713, 0.0367, 0.7492], ["O", 0.9426, 0.8298, 0.3593], ["O", 0.6149, 0.2106, 0.7977], ["Hf", 0.0712, 0.8613, 0.7665], ["O", 0.6877, 0.6703, 0.7105], ["Hf", 0.416, 0.1082, 0.7954], ["O", 0.73, 0.6477, 0.4452], ["Hf", 0.9831, 0.5435, 0.754], ["O", 0.6762, 0.1527, 0.893], ["O", 0.1618, 0.9995, 0.5374], ["O", 0.0677, 0.5698, 0.2659], ["O", 0.0999, 0.1365, 0.888], ["O", 0.8373, 0.1955, 0.813], ["O", 0.156, 0.3192, 0.4073], ["O", 0.9779, 0.0549, 0.4164], ["O", 0.1227, 0.7098, 0.7847], ["O", 0.9074, 0.4139, 0.4627], ["O", 0.2913, 0.1824, 0.7812], ["O", 0.6156, 0.6369, 0.8586], ["Hf", 0.5249, 0.498, 0.7068], ["O", 0.3434, 0.7862, 0.7017], ["Hf", 0.2247, 0.5725, 0.5693], ["Hf", 0.2949, 0.3316, 0.3493], ["O", 0.9347, 0.6977, 0.7357], ["O", 0.2707, 0.4532, 0.3054], ["Hf", 0.3136, 0.8344, 0.3802], ["O", 0.0761, 0.4581, 0.6177], ["O", 0.4695, 0.9685, 0.8092], ["O", 0.4914, 0.3807, 0.3423], ["O", 0.2626, 0.1492, 0.6465], ["O", 0.6288, 0.1321, 0.4698], ["O", 0.3859, 0.5749, 0.5152], ["O", 0.976, 0.5762, 0.3793], ["Hf", 0.4009, 0.1006, 0.6313], ["Hf", 0.7737, 0.3205, 0.8498], ["O", 0.071, 0.62, 0.5485], ["O", 0.4629, 0.1601, 0.7127], ["Hf", 0.2562, 0.4057, 0.4807], ["Hf", 0.5147, 0.9636, 0.5114], ["Hf", 0.9398, 0.229, 0.7396], ["O", 0.0929, 0.1614, 0.3223], ["O", 0.3962, 0.4389, 0.4219], ["Hf", 0.2659, 0.4886, 0.7669], ["Hf", 0.3151, 0.8077, 0.7783], ["O", 0.7986, 0.577, 0.5847], ["Hf", 0.1953, 0.1966, 0.7119], ["Hf", 0.9255, 0.4745, 0.5923], ["O", 0.7103, 0.0548, 0.5457], ["Hf", 0.4743, 0.2081, 0.3527], ["O", 0.1504, 0.4946, 0.4916], ["Hf", 0.1832, 0.5529, 0.321], ["H", 0.1026, 0.658, 0.258], ["H", 0.7427, 0.9812, 0.3123], ["H", 0.1527, 0.8849, 0.3021], ["H", 0.019, 0.8448, 0.2749], ["H", 0.4925, 0.8519, 0.9097], ["H", 0.0351, 0.4931, 0.8674], ["H", 0.7668, 0.9291, 0.9005], ["H", 0.3991, 0.146, 0.9084]]}, "structure_after_r2scan": {"lattice_angstrom": [[12.271, 0.0, 0.0], [-6.135, 10.627, 0.0], [0.0, 0.0, 23.589]], "sites_fractional": [["Mo", 0.17, 0.7031, 0.0867], ["Te", 0.8363, 0.3655, 0.0093], ["Te", 0.836, 0.3681, 0.164], ["Mo", 0.34, 0.0336, 0.0864], ["Te", 0.0031, 0.7003, 0.0093], ["Te", 0.0012, 0.7, 0.1617], ["Mo", 0.1678, 0.2046, 0.0863], ["Te", 0.8358, 0.8683, 0.0103], ["Te", 0.8381, 0.8669, 0.1643], ["Mo", 0.3409, 0.5326, 0.0869], ["Te", 0.9996, 0.1998, 0.0101], ["Te", 0.0031, 0.2016, 0.165], ["Mo", 0.4981, 0.8624, 0.0884], ["Te", 0.1701, 0.5328, 0.0121], ["Te", 0.1728, 0.5335, 0.1608], ["Mo", 0.4978, 0.363, 0.0864], ["Te", 0.1706, 0.0351, 0.0113], ["Te", 0.1713, 0.0375, 0.16], ["Mo", 0.6698, 0.7039, 0.0873], ["Te", 0.3333, 0.366, 0.0099], ["Te", 0.3351, 0.3652, 0.1643], ["Mo", 0.8393, 0.0338, 0.0883], ["Te", 0.5029, 0.7, 0.0108], ["Te", 0.503, 0.6991, 0.165], ["Mo", 0.67, 0.2037, 0.0871], ["Te", 0.337, 0.8664, 0.0099], ["Te", 0.3339, 0.8667, 0.1648], ["Mo", 0.8374, 0.5321, 0.0855], ["Te", 0.5039, 0.2006, 0.01], ["Te", 0.5024, 0.2002, 0.1639], ["Mo", 0.0009, 0.8656, 0.086], ["Te", 0.6669, 0.534, 0.0117], ["Te", 0.6687, 0.5325, 0.1614], ["Mo", 0.999, 0.3638, 0.0873], ["Te", 0.6687, 0.0315, 0.0141], ["Te", 0.6687, 0.0337, 0.163], ["Hf", 0.1019, 0.9985, 0.3604], ["Hf", 0.2605, 0.2483, 0.8525], ["Hf", 0.7407, 0.8963, 0.5692], ["O", 0.9576, 0.6899, 0.4687], ["O", 0.4935, 0.8963, 0.4299], ["O", 0.8705, 0.2672, 0.5899], ["O", 0.4451, 0.2163, 0.566], ["O", 0.2646, 0.411, 0.8335], ["O", 0.6085, 0.7776, 0.6376], ["Hf", 0.8116, 0.2299, 0.5016], ["Hf", 0.8453, 0.3743, 0.3799], ["O", 0.7276, 0.4635, 0.3865], ["O", 0.238, 0.9279, 0.6241], ["O", 0.3112, 0.7381, 0.3094], ["Hf", 0.1872, 0.8283, 0.5444], ["Hf", 0.6957, 0.1089, 0.6319], ["O", 0.2355, 0.2307, 0.5013], ["O", 0.547, 0.8218, 0.5479], ["O", 0.1937, 0.8842, 0.359], ["O", 0.6643, 0.2333, 0.3524], ["O", 0.2096, 0.3836, 0.5675], ["O", 0.8852, 0.9019, 0.519], ["O", 0.2926, 0.1495, 0.3357], ["O", 0.864, 0.8368, 0.6463], ["Hf", 0.5864, 0.4639, 0.8528], ["Hf", 0.6595, 0.3013, 0.7177], ["O", 0.18, 0.046, 0.4368], ["O", 0.3168, 0.3842, 0.7143], ["Hf", 0.4562, 0.8181, 0.6361], ["O", 0.0848, 0.2011, 0.7837], ["Hf", 0.6172, 0.3854, 0.5804], ["O", 0.5525, 0.8588, 0.8815], ["O", 0.2033, 0.6179, 0.3952], ["O", 0.6413, 0.8563, 0.7795], ["Hf", 0.63, 0.0659, 0.3876], ["O", 0.8066, 0.0185, 0.6356], ["O", 0.6086, 0.9593, 0.6865], ["O", 0.703, 0.4169, 0.8846], ["Hf", 0.658, 0.0356, 0.8347], ["Hf", 0.8208, 0.6529, 0.6657], ["O", 0.569, 0.4391, 0.5105], ["O", 0.2611, 0.9438, 0.7724], ["O", 0.987, 0.36, 0.3426], ["Hf", 0.0733, 0.5924, 0.4537], ["O", 0.3494, 0.1222, 0.8725], ["O", 0.7524, 0.3553, 0.5456], ["O", 0.0978, 0.9091, 0.2726], ["Hf", 0.0519, 0.0709, 0.4937], ["Hf", 0.9802, 0.1924, 0.3703], ["O", 0.9879, 0.9027, 0.8226], ["O", 0.5541, 0.4025, 0.7719], ["O", 0.9616, 0.4736, 0.844], ["O", 0.6866, 0.7089, 0.5519], ["O", 0.5013, 0.0004, 0.604], ["Hf", 0.5726, 0.4559, 0.4272], ["O", 0.7636, 0.0432, 0.3396], ["O", 0.9738, 0.1993, 0.5087], ["O", 0.0814, 0.9823, 0.7087], ["Hf", 0.8681, 0.6571, 0.3946], ["Hf", 0.7345, 0.8815, 0.7019], ["Hf", 0.077, 0.9623, 0.6194], ["O", 0.2097, 0.7783, 0.4638], ["O", 0.8031, 0.4195, 0.7716], ["O", 0.6679, 0.4525, 0.6745], ["Hf", 0.5257, 0.7131, 0.8237], ["O", 0.7983, 0.9972, 0.8736], ["O", 0.4286, 0.3598, 0.888], ["O", 0.0053, 0.7869, 0.5811], ["O", 0.3637, 0.9891, 0.5126], ["O", 0.0428, 0.093, 0.5856], ["O", 0.4555, 0.0234, 0.3558], ["O", 0.4676, 0.2382, 0.4336], ["O", 0.5113, 0.4799, 0.6204], ["Hf", 0.0396, 0.2598, 0.5923], ["O", 0.3723, 0.6223, 0.6257], ["O", 0.0734, 0.4363, 0.7474], ["Hf", 0.3316, 0.135, 0.4932], ["O", 0.9175, 0.5229, 0.6693], ["O", 0.4627, 0.5955, 0.7553], ["O", 0.3339, 0.6646, 0.8119], ["O", 0.8242, 0.1963, 0.4159], ["O", 0.3109, 0.7696, 0.5728], ["Hf", 0.9632, 0.0465, 0.8314], ["Hf", 0.5058, 0.6161, 0.5756], ["O", 0.7873, 0.2266, 0.7015], ["O", 0.058, 0.2309, 0.6769], ["Hf", 0.8455, 0.7156, 0.5239], ["O", 0.6206, 0.2334, 0.635], ["O", 0.8679, 0.0326, 0.7498], ["O", 0.94, 0.8219, 0.3585], ["O", 0.6152, 0.2077, 0.7968], ["Hf", 0.0711, 0.8583, 0.7654], ["O", 0.6881, 0.6683, 0.7105], ["Hf", 0.4161, 0.1061, 0.7949], ["O", 0.7258, 0.6403, 0.4456], ["Hf", 0.9823, 0.5401, 0.7532], ["O", 0.6744, 0.1518, 0.8924], ["O", 0.1594, 0.9943, 0.5367], ["O", 0.0567, 0.5639, 0.2679], ["O", 0.098, 0.1332, 0.8882], ["O", 0.8373, 0.1966, 0.8125], ["O", 0.1512, 0.3112, 0.4072], ["O", 0.9759, 0.048, 0.4154], ["O", 0.1212, 0.7076, 0.7843], ["O", 0.9053, 0.4079, 0.4626], ["O", 0.2907, 0.1803, 0.7799], ["O", 0.613, 0.6354, 0.8588], ["Hf", 0.524, 0.4959, 0.7076], ["O", 0.3409, 0.7805, 0.7019], ["Hf", 0.2231, 0.568, 0.5677], ["Hf", 0.289, 0.3247, 0.3485], ["O", 0.9367, 0.6965, 0.7321], ["O", 0.2678, 0.4482, 0.3053], ["Hf", 0.3107, 0.8295, 0.3798], ["O", 0.0736, 0.453, 0.6157], ["O", 0.4674, 0.9663, 0.8085], ["O", 0.4865, 0.374, 0.342], ["O", 0.2615, 0.1449, 0.6466], ["O", 0.6255, 0.1245, 0.47], ["O", 0.3832, 0.5689, 0.5148], ["O", 0.9685, 0.5682, 0.379], ["Hf", 0.399, 0.0964, 0.6317], ["Hf", 0.7733, 0.3206, 0.8505], ["O", 0.0698, 0.616, 0.5475], ["O", 0.4633, 0.1591, 0.7123], ["Hf", 0.2525, 0.3995, 0.4797], ["Hf", 0.5113, 0.9552, 0.5112], ["Hf", 0.9386, 0.2251, 0.7399], ["O", 0.0922, 0.157, 0.3218], ["O", 0.3921, 0.4325, 0.4217], ["Hf", 0.2666, 0.49, 0.7654], ["Hf", 0.3129, 0.8054, 0.7783], ["O", 0.7971, 0.5708, 0.5834], ["Hf", 0.1937, 0.1938, 0.7113], ["Hf", 0.9231, 0.4694, 0.5911], ["O", 0.7082, 0.0481, 0.5456], ["Hf", 0.472, 0.2028, 0.3518], ["O", 0.1508, 0.493, 0.4897], ["Hf", 0.1861, 0.5551, 0.3169], ["H", 0.0623, 0.6451, 0.2698], ["H", 0.7447, 0.9806, 0.3107], ["H", 0.1474, 0.8797, 0.2967], ["H", 0.0115, 0.8414, 0.2766], ["H", 0.4939, 0.8542, 0.9101], ["H", 0.0333, 0.4989, 0.8684], ["H", 0.7656, 0.934, 0.9031], ["H", 0.3979, 0.145, 0.9073]]}, "definitions": "The barrier for holes is the channel's valence edge less the insulator's, and that for electrons is the insulator's conduction edge less the channel's. By our own rule, the glass's valence edge passes over one filled level for every 20 anions, which in oxides usually puts it 0.2 to 0.7 eV under the highest, and with nitrogen can put it further. Its conduction edge passes over up to as many empty levels that are spread over fewer than ten atoms.", "run_times": ["r²SCAN and HSE06 on the channel in our DFT code, 2 runs (3 to 12 atoms): 17 to 235 s each on 16 vCPUs (AMD EPYC, Intel Xeon).", "melt, quench and vibrations of the glass with PET-MAD, 6 runs (99 atoms): 858 to 1,550 s each on 4 vCPUs (AMD EPYC, Intel Xeon).", "r²SCAN relaxation of the glass in our DFT code, 6 runs (99 atoms): 121 to 575 s each on 16 vCPUs (AMD EPYC, Intel Xeon).", "levels of the glass in our DFT code, once with HSE06 and twice with dielectric-dependent PBE0, 6 runs (99 atoms): 457 to 883 s each on 16 vCPUs (AMD EPYC, Intel Xeon).", "melt and quench of the film with PET-MAD, 16 runs (147 atoms): 1,958 to 2,576 s each on 4 vCPUs (AMD EPYC).", "relaxation of the sheet on the film with PET-MAD and D3, 16 runs (183 atoms): 486 to 861 s each on 4 vCPUs (AMD EPYC).", "r²SCAN+rVV10 relaxation of the stack in our DFT code, 16 runs (183 atoms): 149 to 481 s each on 16 vCPUs (AMD EPYC, Intel Xeon)."]}